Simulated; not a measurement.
{"formula": "LaMgPd2In4", "space_group": "Amm2", "property": "Bader charges", "method": {"name": "r²SCAN, with Bader's analysis of the density", "program": "our DFT code", "known_error": "In our tests on over 100 crystals, our DFT code's and VASP's mean charges of an element differed by 0.01 e in the median, and by about 0.3 e at most, in perchlorates, where our DFT code's match a calculation with all the electrons."}, "notes": ["Sites are numbered by element in the order of the structure's list, and are given only where an element's atoms differ by 0.05 e or more.", "A Bader charge is not an oxidation state: in a salt it's usually smaller, and in an alloy it also counts how the atoms share the space.", "Our own script averages the atoms' charges, and gives any maximum of the density on a bond between two like atoms of a non-metal or metalloid to those atoms.", "Electrons between the atoms, as in an electride, count as an atom's unless the density has a maximum there."], "structure": {"cell": {"a": 7.786, "b": 4.51, "c": 10.208}, "sites": [["La", "2a", 0, 0, 0], ["Mg", "2b", 0.5, 0, 0.1332], ["Pd", "2a", 0, 0, 0.2809], ["Pd", "2b", 0.5, 0, 0.862], ["In", "4c", 0.213, 0, 0.7078], ["In", "4c", 0.3086, 0, 0.4211]], "relaxed_in": "r²SCAN", "starting_structure": "a calculated one from the Open Quantum Materials Database"}, "values": {"mean_charges_e": {"La": 1.42, "Mg": 1.48, "Pd": -1.25, "In": -0.1}, "charges_of_unlike_sites_e": {"Pd1": -1.07, "Pd2": -1.42, "In1": -0.16, "In2": -0.04}, "mean_basin_volumes_Å3": {"La": 22.9, "Mg": 8.6, "Pd": 24.7, "In": 24.6}}, "ground_state": {"method": "r²SCAN", "program": "our DFT code", "energy_above_hull_meV_per_atom": 42, "magnetic_order": "none"}, "run_times": {"this_property": ["Our DFT code, r²SCAN single point with Bader charges (8 atoms, 540 k-points): 47 s on 4 vCPUs (AMD EPYC)."]}}